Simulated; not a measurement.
{"formula": "Zr2SnSb3", "space_group": "P-4m2", "property": "orbital make-up of the electronic states", "method": {"name": "r²SCAN, with Löwdin's projections of the states", "program": "our DFT code", "known_error": "In our tests on 61 crystals, our DFT code and VASP agreed within 0.05 eV on a centre and 1 point on a share nine times in ten, but another choice of orbitals often changes a share by 10 to 60% of itself, and typically moves a centre by 0.1 eV, or by 0.3 for an early metal's d and 0.7 for a metal's p."}, "notes": ["Our DFT code projects the states on free atoms' orbitals, made orthogonal by Löwdin's method, and our own script averages over energy, so counts and shares are approximate.", "A shell's centre is the mean energy of the middle 80% of its filled states, over all its element's atoms, and its marks are the means around their 10% and 90% points. Its count includes its share of the bonds, so a formally empty shell has one too.", "Energies are from the Fermi level, and states are counted down to −17 eV. A shell may have gaps between its marks, so its centre is a mean and needn't be a level. Weight in a distant band can pull a mark far out, and the centre too.", "Densities of states are of both spins, and are converged to about 5%, except beside narrow peaks and in dips. Those at the Fermi level are averaged over about 0.1 eV, so beside a steep edge they take in its tail.", "The rest of the states lies in shells that aren't named, such as most elements' outer s, or in no orbital, as between the atoms. Most metals' empty p shells aren't projected on, so their neighbours' counts and shares take in part of that weight.", "These states are calculated without spin–orbit coupling, which would split Sb 5p and Sn 5p."], "values": {"filled_shells": {"Zr 4d": {"electrons_per_atom": 3.2, "centre_eV": -2.12, "lower_mark_eV": -6.5, "upper_mark_eV": -0.6}, "Sn 5s": {"electrons_per_atom": 1.4, "centre_eV": -7.75, "lower_mark_eV": -11.7, "upper_mark_eV": -2.7}, "Sn 5p": {"electrons_per_atom": 2.7, "centre_eV": null, "lower_mark_eV": null, "upper_mark_eV": -1.0}, "Sb 5s": {"electrons_per_atom": 1.6, "centre_eV": -9.44, "lower_mark_eV": -11.4, "upper_mark_eV": -5.8}, "Sb 5p": {"electrons_per_atom": 3.5, "centre_eV": -2.91, "lower_mark_eV": -6.2, "upper_mark_eV": -1.0}}, "states_at_the_fermi_level_per_eV_per_atom": 0.33, "mean_states_per_eV_per_atom_in_ranges_from_the_fermi_level": {"−1.5 to 0 eV": 0.62, "−0.3 to 0 eV": 0.34, "0 to 0.3 eV": 0.38, "0 to 1.5 eV": 0.32}, "shares_at_the_fermi_level_percent": {"Zr 4d": 47, "Sb 5p": 35, "Sn 5p": 8, "Sb 5s": 3, "Sn 5s": 2, "the rest": 5}, "states_at_the_fermi_level_per_eV_per_atom_of_its_element": {"Zr 4d": 0.46, "Sn 5s": 0.041, "Sn 5p": 0.16, "Sb 5s": 0.022, "Sb 5p": 0.23}}, "structure": {"cell": {"a": 4.072, "c": 8.767}, "sites": [["Zr", "2g", 0, 0.5, 0.2646], ["Sn", "1a", 0, 0, 0], ["Sb", "1b", 0.5, 0.5, 0], ["Sb", "2g", 0, 0.5, 0.6142]], "relaxed_in": "r²SCAN", "starting_structure": "a calculated one, made by putting other elements into a structure from the Materials Project or the Crystallography Open Database and relaxing it with the learned potential PET-OMat"}, "ground_state": {"method": "r²SCAN", "program": "our DFT code", "energy_above_hull_meV_per_atom": 28, "magnetic_order": "none"}, "notes_on_the_results": {"notes": ["Part of Sn 5p lies far down, among the s bands, which pull its lower mark down to −9.8 eV, and can pull its centre too, which comes out at −3.71 eV, so neither is given as a value.", "Within 1.5 eV of the Fermi level the density of states, per eV and atom and averaged over about 0.1 eV, is highest (1.18) at −1.40 eV. It stays above half of that from −2.63 to −0.93 eV, which reaches beyond those 1.5 eV. Within 1.5 eV of the Fermi level it is lowest (0.22) at +0.45 eV.", "The remaining notes are on the crystal's structure and ground state.", "The crystal lies 28 meV per atom above another structure of this formula, one from our own calculations in space group Pmc2_1."]}, "run_times": {"this_property": ["Our DFT code, r²SCAN single point with density of states (6 atoms, 324 k-points, 2,048-point k-mesh for the density of states): 54 s on 4 vCPUs (AMD EPYC)."]}}